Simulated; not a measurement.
{"formula": "Gd2Hf2O7", "space_group": "Fd-3m", "property": "dielectric response", "method": {"name": "r²SCAN finite displacements for the vibrations and the Born charges, by forces and Berry phases, and HSE06 perturbation theory for the electronic permittivity, at 0 K, in its magnetic order and averaged over that order's domains", "program": "dft", "known_error": "In our tests of this method on magnetic insulators in which HSE06 gave a value, most of them with a U, the electronic permittivity was typically 5% from the measured one (12 crystals, whose mean errors reached 10%), and the static one typically 7% (15, many measured at room temperature, whose mean errors reached 21%)."}, "notes": ["The indices and the reflectance, at normal incidence, hold well below the gap and above the vibrations, and the polarisability is by Clausius and Mossotti's relation.", "Tensors have x along a and y in the plane of a and b, and a Born tensor is that of the atom at its site's listed position, with a row for each direction of the field. An element's sites are numbered in the structure's order.", "The listed frequencies are harmonic, at Γ and transverse, with each degenerate set given once. Stability away from Γ wasn't calculated.", "The values leave out spin–orbit coupling.", "The remaining notes are on the crystal's structure and ground state.", "The gap in r²SCAN is typically 20 to 30% too narrow, by our tests.", "r²SCAN can choose the wrong magnetic order, or give one to a crystal that really has none."], "caution": "Some of these results are doubtful; see the notes after them.", "structure": {"origin_choice": 2, "cell": {"a": 10.536}, "sites": [["Gd", "16c", 0, 0, 0], ["Hf", "16d", 0.5, 0.5, 0.5], ["O", "8a", 0.125, 0.125, 0.125], ["O", "48f", 0.4139, 0.125, 0.125]], "relaxed_in": "r²SCAN", "starting_structure": "a calculated one from the Materials Project"}, "values": {"static_permittivity": 35.0, "electronic_permittivity": 4.06, "ionic_permittivity": 30.9, "refractive_index": 2.01, "principal_refractive_indices": [2.014, 2.014, 2.014], "birefringence": 0.0, "reflectance_below_the_gap": 0.113, "electronic_polarisability_Å3_per_formula_unit": 17.6, "static_permittivity_tensor": [[35.0, 0, 0], [0, 35.0, 0], [0, 0, 35.0]], "electronic_permittivity_tensor": [[4.06, 0, 0], [0, 4.06, 0], [0, 0, 4.06]], "born_charges_e": [{"site": "Gd", "mean": 4.03, "tensor": [[4.03, 0.07, 0.07], [0.07, 4.03, 0.07], [0.07, 0.07, 4.03]]}, {"site": "Hf", "mean": 5.4, "tensor": [[5.4, -0.42, -0.42], [-0.42, 5.4, -0.42], [-0.42, -0.42, 5.4]]}, {"site": "O1", "mean": -2.71}, {"site": "O2", "mean": -2.69, "tensor": [[-2.45, 0, 0], [0, -2.81, -0.87], [0, -0.87, -2.81]]}], "infrared_active_frequencies_cm-1": [74, 114, 160, 211, 290, 381, 530], "permittivity_that_each_adds": [6.87, 8.12, 5.97, 0.0, 9.01, 0.06, 0.89], "other_optical_frequencies_cm-1": [35, 77, 102, 105, 208, 232, 243, 296, 311, 335, 337, 367, 407, 503, 526, 612, 614, 790], "highest_polar_longitudinal_frequency_cm-1": 681}, "measured": ["Measured: highest zone-centre phonon 767 cm⁻¹ (powder, Raman)."], "ground_state": {"method": "r²SCAN", "program": "dft", "energy_above_hull_meV_per_atom": 0, "magnetic_order": "antiferromagnetic"}, "notes_on_the_results": {"notes": ["Perturbation theory here doesn't take r²SCAN with spin, so the electronic permittivity is HSE06's, on the same structure. The field's k-mesh was a little too coarse. So HSE06's response is corrected by half of the change that PBEsol shows from that mesh to a converged one, since HSE06's electronic permittivity changed by about that share in our tests. Uncorrected, the mean electronic permittivity is 3.99.", "Of the 30.9 that the ions add to the mean permittivity, 9.01 comes from the vibration at 290 cm⁻¹ (kinetic energy 56% O, 33% Hf and 11% Gd), 8.12 from that at 114 cm⁻¹ (80% Gd and 13% O) and 6.87 from that at 74 cm⁻¹ (49% Gd and 43% Hf). The polar vibrations' mean frequency, weighted by what each adds and taken over inverse squares, is 118 cm⁻¹.", "The lowest optical vibration's kinetic energy is 99% Gd, and the highest one's 100% O.", "The structure's symmetry forbids piezoelectricity.", "For comparison, the crystal was relaxed again and calculated wholly in PBEsol. Its volume there is 1.6% smaller. That gives a mean electronic permittivity of 4.82 and a static one of 38.1, with the lowest vibration at 35 cm⁻¹. That relaxation, and any run in PBEsol with phonons or Berry phases, count in this record's times, but not in its values."]}, "run_times": {"this_property": ["r²SCAN finite-difference Γ-point phonons with their ground state (22 atoms, 3×3×3 k-mesh, spin-polarised): 5.1 min on 16 vCPUs (AMD EPYC).", "r²SCAN single point with Berry-phase polarisation, 6 runs (22 atoms, 3×3×3 k-mesh, spin-polarised): 72 s to 2.0 min each on 4 vCPUs (AMD EPYC), summing to 11 min.", "r²SCAN single point with Berry-phase polarisation, 7 runs (22 atoms, 3×3×3 k-mesh, spin-polarised): 52 to 64 s each on 16 vCPUs (AMD EPYC), summing to 6.5 min.", "HSE06 single point (22 atoms, 2×2×2 k-mesh, spin-polarised): 94 s on 16 vCPUs (Intel Xeon).", "HSE06 DFPT permittivity and Born charges with their ground state (22 atoms, 2×2×2 k-mesh, spin-polarised): 14 min on 16 vCPUs (Intel Xeon).", "PBEsol single point, 3 runs (22 atoms, spin-polarised): from 9 s (3×3×3 k-mesh) to 76 s (5×5×5 k-mesh) on 4 vCPUs, summing to 1.9 min.", "PBEsol single point with band energies, 4 runs (22 atoms, 5×5×5 k-mesh, spin-polarised): from 13 s (bands at 4 k-points) to 63 s (bands at 55 k-points) on 16 vCPUs (AMD EPYC), summing to 1.9 min.", "PBEsol DFPT permittivity and Born charges with their ground state (22 atoms, 2×2×2 k-mesh, spin-polarised): 2.6 min on 4 vCPUs (AMD EPYC).", "PBEsol DFPT permittivity and Born charges with their ground state (22 atoms, 4×4×4 k-mesh, 4×4×4 k-mesh for the field's response in a reduced basis, spin-polarised): 3.6 min on 16 vCPUs (AMD EPYC).", "PBEsol relaxation (22 atoms, 3×3×3 k-mesh, spin-polarised, 5 steps): 31 s on 16 vCPUs (Intel Xeon).", "PBEsol DFPT Γ-point phonons, permittivity and Born charges with their ground state (22 atoms, 75 k-points, spin-polarised): 29 min on 16 vCPUs (AMD EPYC).", "Together these used 18 vCPU-hours."]}}